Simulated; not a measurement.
{"step": "Rh(CH2CHCH2)(CO)2* → Rh(CH2CHCH2)(CO)* + CO*", "covered_by": "NH*, 8 in the cell, or 7.5 a nm²", "face": "Rh(211)", "about": "Part of a network of reactions for the thermal atomic layer deposition of Rh on itself. The slab was cut from the crystal at rev-vdW-DF2's lattice (a = 3.811 Å), and is 8.4 Å thick, with its lowest 50% of atoms held. It has (111) terraces three atoms wide, between (100) steps. In rev-vdW-DF2's tests of this slab with Cl, CO and an adatom, a finer k-mesh than the energies' moved an energy of adsorption by up to 0.02 eV (1.3%), a wider cell (where the site was the same) by 0.006 eV (0.4%), and more held layers by 0.03 eV (1.7%), where the percentages are of those energies' mean size. The clean slab has no moment in rev-vdW-DF2, but r²SCAN+rVV10 has a magnetic state that is 2 meV an atom lower, which isn't used.", "method": "Plane-wave PAW DFT in our DFT code. rev-vdW-DF2 made the structures and vibrations, from starts that learned potentials proposed, and r²SCAN+rVV10, optB88-vdW and RPBE are single points on those structures. optB88-vdW is close kin to rev-vdW-DF2, so their agreement shows little. RPBE has no dispersion, so it binds large fragments too weakly, to the slab and to each other. A star marks what is adsorbed. Energies are electronic, with no zero-point energy unless they say so. PET-MAD ran with D3 dispersion. The slab is Rh72, with its lowest 36 atoms held, in a cell of 1.07 nm² by 25 Å, with a dipole correction. Its k-mesh is 2×2 shifted for structures and 3×3 for energies, which are extrapolated from a Gaussian smearing of 0.2 eV. Each energy had a search for lower electronic states. rev-vdW-DF2's also tested for a magnet, and the other methods have spin only where it found one. In a bond or a structure the slab's atoms are marked (s) and the layer's (l), and z is from the slab's highest atom under the layer alone. Atoms count as bonded within 1.22 times the sum of their covalent radii plus 0.1 Å, and hollows of different stacking aren't told apart. Wavenumbers are with the slab held still, so by the reduced mass the stretch of a bond to one of its atoms is too low, by up to about half where that atom is much the lighter. The layer is held still too, so the stretch of a heavy atom's bond to one of its light atoms can be several times too low. The layer's copies are spectators, and whatever the equation names is added to them. Every structure has that same count, which stay whole on the slab but are arranged anew, and its energy is taken against the layer alone, as its own search arranged it, which needn't be the lowest way. What is added can squeeze the spectators into the rest of a small cell, which can cost more than on a wide face at this coverage. Only a metal atom that is added, bare or in a complex, may bond to spectators, and not if one of its ligands is their like. Any other bond to one counts as another species, and so as another step. Whether such a layer would form, or last at a process's temperature, isn't tested here. Each reactant and product is at its lowest found, in a cell of its own with the whole layer. But Rh(CH2CHCH2)(CO)2* was sought by landing the free molecule, so a lower form may lie behind a barrier. A path may pass through such a form, and the values still count from the given one.", "the_layer_alone_in_rev-vdW-DF2": {"copies_by_their_bonds": {"N to 3 Rh": 4, "N to 4 Rh": 4}}, "search": "The learned potential PET-MAD began 18 scans and 40 guesses with the bonds half made, tried tops in 64 further arrangements of the spectators, and refined the lowest. DFT tried 2 of its lowest paths, and a lower one may exist. Moves between sites, of the spectators too, are taken to be faster than the step.", "known_errors": ["Against 15 barriers of small molecules on Ru, Rh, Ir and NiAl, derived from measurements (three are those of functionals that match molecular beams, one of them RPBE), the mean absolute error was 0.41 eV (46% of the mean size) in rev-vdW-DF2, 0.50 (55%) in r²SCAN+rVV10, 0.35 (39%) in optB88-vdW and 0.16 (18%) in RPBE. On average rev-vdW-DF2 put the 7 from the gas 0.56 eV (77%) too low, the 5 splittings on the surface 0.29 eV (31%) too low and the 3 recombinations 0.28 eV (22%) too high. In rev-vdW-DF2, 29 differences between them of over 0.2 eV (0.87 on average) were 58% off, and 86% had the right sign. So rev-vdW-DF2 missed our pass mark (0.2 eV and 25%, with differences under 50% off and 85% right in sign). RPBE met it. Trends between faces are barely tested. No measured case had a halogen, a precursor or a large ligand, or was on Mo or a silicide.", "In all 26 whole reactions that were checked against tabulated enthalpies (of metal halides, carbonyls and RuO₄), all four methods put the way from the gaseous precursor to the film too far uphill, by a mean 1.6 to 1.9 eV a molecule (47% to 57% of the mean size). Their spread doesn't show this error, and how it's shared among the steps is unknown.", "That check is of clean faces. Among spectators only two values were checked, water's binding among O on Ru and CO's barrier to burning among O on Rh (with 0.44 of a layer, against the measured 0.5), and the mean absolute error was 0.18 eV (20% of the mean size) in rev-vdW-DF2, 0.33 (37%) in r²SCAN+rVV10, 0.18 (21%) in optB88-vdW and 0.27 (30%) in RPBE. These are too few for a pass.", "A lower arrangement may exist. A fragment that is no step's reactant has seldom had such a start.", "Of 161 random states and tops on covered faces, a search twice as long from another seed found one lower by over 0.1 eV for 29 (18%), by 1.12 eV at most, and only a higher one for 25. It found one for 1 of the 2 that had none.", "In 14 random cases with no spin in the narrower cells, VASP's r²SCAN+rVV10 gave the saddles' heights over their two ends within 0.008 eV of this program's on average (1.0% of their mean size), and 0.04 eV at worst."], "outcome": "The top is a saddle that was converged on DFT's forces, with a negative curvature along its mode. DFT relaxations from its two sides gave the structures before and after it. Those could stop at 0.05 eV/Å, so either may be a shelf and no true minimum. The Rh–O distance is already 2.54 Å in the minimum before this saddle, which is past what counts as a bond. ", "top_above_the_reactants_eV": {"covered": {"r²SCAN+rVV10": 0.06, "RPBE": 0.05}, "clean": {"rev-vdW-DF2": 0.11, "r²SCAN+rVV10": 0.13, "optB88-vdW": 0.06, "RPBE": 0.05}}, "top_above_the_free_molecule_eV": {"covered": {"r²SCAN+rVV10": -2.65, "optB88-vdW": -2.03, "RPBE": 0.05, "signs": "differ, but only by RPBE's"}, "clean": {"rev-vdW-DF2": -4.19, "r²SCAN+rVV10": -4.77, "optB88-vdW": -4.11, "RPBE": -2.25}}, "rise_of_the_top_from_the_clean_face_eV": {"rev-vdW-DF2": 2.11, "r²SCAN+rVV10": 2.12, "RPBE": 2.3, "signs": "agree"}, "entrance": "PET-MAD pressed the molecule through the layer onto the slab and lifted it off in several ways, and DFT relaxed only the highest point of the lowest one or two, with the height of its centre held and springs that keep its bonds from stretching far, which can raise it. A point whose layer then moved by over 0.8 Å is passed over, so the easiest way in may be lower. It lay 3.2 Å from the slab, and at -0.32 eV against the free molecule in rev-vdW-DF2. So no clear barrier over the gas was seen, but the potential may hide one further in.", "rates": {"about": "By transition-state theory, at kT/h over the highest in free energy of the top and the two sides, with no tunnelling, diffusion or count of equivalent paths. Where two fragments meet, a constant is per site, and is to be multiplied by both coverages. The adsorbate's atoms vibrate harmonically on a rigid slab, with imaginary modes and those under 50 cm⁻¹ raised to that, which understates the entropy of what is loosely bound. They leave out the layer's own vibrations and the entropy of its arrangements. The products apart have no energy here, so no rise to them is counted.", "°C": [200, 300, 400], "forward": {"rev-vdW-DF2_zero_point_change_to_the_top_eV": -0.03, "rev-vdW-DF2_prefactor_over_the_top_at_300_°C_per_s": "3.5e+12", "log10_rate_constant_per_s": {"rev-vdW-DF2": [11.6, 11.8, 11.9], "r²SCAN+rVV10": [12.2, 12.3, 12.3], "optB88-vdW": [11.6, 11.8, 11.9], "RPBE": [12.3, 12.4, 12.4], "range": [0.7, 0.6, 0.5], "range_without_RPBE": [0.6, 0.5, 0.4]}}, "from_the_gas": {"about": "Of an ideal gas that is trapped at every collision, and then either leaves or takes this step, on 15 sites a nm². It assumes a free way to where the path begins, which may be a ready hole in the layer, so the real chance may be orders of magnitude lower.", "collisions_per_site_and_s_at_10_Pa": [5700.0, 5200.0, 4800.0], "log10_chance_per_collision_if_the_way_in_is_free": {"rev-vdW-DF2": [0.0, 0.0, 0.0], "r²SCAN+rVV10": [0.0, 0.0, 0.0], "optB88-vdW": [0.0, 0.0, 0.0], "RPBE": [-7.8, -7.7, -7.6], "range": [7.8, 7.7, 7.6], "range_without_RPBE": [0.0, 0.0, 0.0]}}}, "in_rev-vdW-DF2": {"apart": {"Rh(CH2CHCH2)(CO)2*": "Rh to 5 Rh; C to 1 Rh (×4)"}, "along_the_path": {"before": {"eV_against_the_top_on_the_structures_mesh": 0.0, "parting_Rh1–O11_Å": 2.54, "bonded": "Rh to 5 Rh; C to 1 Rh (×3); C to 3 Rh"}, "top": {"eV_against_the_top_on_the_structures_mesh": 0.0, "parting_Rh1–O11_Å": 2.87, "bonded": "Rh to 5 Rh; C to 1 Rh (×3); C to 3 Rh"}, "after": {"eV_against_the_top_on_the_structures_mesh": -0.16, "parting_Rh1–O11_Å": 4.75, "bonded": "Rh to 5 Rh; C to 1 Rh (×3); C to 2 Rh"}}, "at_the_top": {"bonds_to_the_slab_Å": {"Rh1–Rh(s)": [2.57, 2.62, 2.65, 2.84, 2.89], "C2–Rh(s)": [2.11], "C5–Rh(s)": [2.24], "C10–Rh(s)": [1.99, 2.05, 2.27], "C12–Rh(s)": [1.98]}, "own_bonds_Å": {"C2–C5": 1.47, "C5–C7": 1.46, "C10–O11": 1.2, "Rh1–C12": 1.95, "C12–O13": 1.2}, "bader_charge_e": -0.7, "bader_charges_e": {"Rh1": 0.28, "C2": -0.09, "C5": -0.06, "C7": -0.11, "C10": 0.7, "O11": -1.11, "C12": 0.79, "O13": -1.12}, "work_function_eV": {"the_layer_alone": 3.67, "with_it": 4.18}, "wavenumbers_cm-1": "52i 73 89 115 137 142 162 191 195 229 271 325 375 378 417 424 464 495 526 547 661 694 903 925 931 979 1024 1140 1168 1325 1407 1412 1646 1707 2907 2933 2967 2994 3013", "to_the_nearest_spectators_Å": ["H3–H(l) 1.90", "O13–H(l) 2.33", "C10–N(l) 2.73"], "structure_Å": "Rh1 0.00 0.00 0.74; C2 1.30 -3.54 2.01; H3 2.33 -3.22 2.21; H4 1.06 -4.42 2.63; C5 0.29 -2.48 2.15; H6 -0.61 -2.79 2.69; C7 0.68 -1.09 2.38; H8 1.76 -0.89 2.38; H9 0.18 -0.59 3.22; C10 1.77 2.55 1.05; O11 1.37 2.12 2.10; C12 -1.74 0.53 1.42; O13 -2.02 1.33 2.27; Rh(s) -1.40 0.82 -1.64; Rh(s) 0.62 -0.84 -1.70; Rh(s) 1.02 1.68 -0.92; Rh(s) -0.55 -2.47 0.07; Rh(s) -2.71 -0.64 0.15; Rh(s) 1.33 -4.26 0.03; Rh(s) 1.35 4.20 -0.10; Rh(s) 3.42 2.53 -0.05; H(l) 2.95 -1.90 1.00; H(l) -3.07 2.93 0.94; N(l) -0.37 4.23 0.82"}}, "run_times": ["a search for a fragment's layers with the learned potential PET-MAD (120 atoms): 2,578 s on 16 vCPUs (AMD EPYC).", "anneals by molecular dynamics, and relaxations with a learned potential, and not DFT (88 atoms): 106 s on one shared H100.", "relaxations with a learned potential, and not DFT (88 atoms): 1 s on one shared H100.", "rev-vdW-DF2 relaxation of a slab in our DFT code, 5 runs (88 atoms): 62 to 131 s each on 16 vCPUs (AMD EPYC, Intel Xeon).", "rev-vdW-DF2 single point on a slab in our DFT code, with a search for lower electronic states, 3 runs (88 to 101 atoms): 72 to 659 s each on 16 vCPUs (AMD EPYC, Intel Xeon).", "a search for a fragment's poses with the learned potential PET-MAD (85 atoms): 1,250 s on 16 vCPUs (AMD EPYC).", "a search for a step's saddles with the learned potential PET-MAD, 2 runs (85 to 101 atoms): 529 to 1,692 s each on 16 vCPUs (AMD EPYC).", "a search for a fragment's poses among spectators with the learned potential PET-MAD (101 atoms): 1,185 s on 16 vCPUs (AMD EPYC).", "rev-vdW-DF2 search for a saddle and its ends in our DFT code, with the learned potential PET-MAD choosing the steps, 3 runs (101 atoms): 600 to 1,538 s each on 16 vCPUs (AMD EPYC, Intel Xeon).", "r²SCAN+rVV10 single point on a slab in our DFT code, with a search for lower electronic states, 2 runs (88 to 101 atoms): 319 to 348 s each on 16 vCPUs (AMD EPYC, Intel Xeon).", "optB88-vdW single point on a slab in our DFT code, with a search for lower electronic states, 2 runs (88 to 101 atoms): 70 to 73 s each on 16 vCPUs (AMD EPYC, Intel Xeon).", "RPBE single point on a slab in our DFT code, with a search for lower electronic states, 2 runs (88 to 101 atoms): 58 to 64 s each on 16 vCPUs (AMD EPYC).", "rev-vdW-DF2 force constants of an adsorbate by finite differences in our DFT code, 3 runs (101 atoms): 478 to 1,380 s each on 16 vCPUs (AMD EPYC, Intel Xeon)."]}